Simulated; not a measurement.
{"material": "amorphous Ti₀.₆Sc₀.₄O₁.₃₁N₀.₃₃ on Si", "family": "amorphous insulators on silicon, germanium and other cubic channels", "design": {"channel": "Si", "host": "Ti", "guest": "Sc", "share": 0.4, "nitrogen": 0.2}, "what": "one cell of amorphous Ti₀.₆Sc₀.₄O₁.₃₁N₀.₃₃", "formula": "Sc16Ti24N12O54", "method": "Quenched from the melt with the learned potential PET-MAD, which also gave the vibrations, and relaxed with its cell in r²SCAN (our DFT code). The gap with vibrations is from one snapshot, so its difference from the gap at rest is noisy. A gap is at Γ. It passes over one filled level for every 20 anions, and up to as many empty ones that are spread over fewer than ten atoms. The optical permittivity is from r²SCAN in VASP.", "check_against_measurements": {"summary": "This method failed its check, against internal photoemission from one group on 12 channels and photoemission from seven groups on silicon. Between channels, a change in the insulator's conduction edge over the channel's valence edge was 0.68 eV off (root mean square), where 0.5 was allowed and predicting no change gives 0.70. A change of insulator was 0.69 eV off for electrons, against 0.64, and 0.87 for holes, against 0.92. Without silica, both were about twice as far off as predicting no change. Against internal photoemission, the conduction edges of insulators other than silica lay 0.5 eV too low on silicon, on average, and 0.5 eV too high on germanium. Barriers for holes were 0.7 eV too high on average, and Al₂O₃'s and HfO₂'s on silicon 0.9 to 2.3 eV too high. Nine of the alloy channels weren't compared, SiGe among them. The channel's gap, which the barrier for electrons subtracts, is unchecked, as are the density, the permittivity and the bonds.", "properties": {}}, "caveats": ["By our own rule, a cell is partly crystallised if its cations' strongest Bragg peak is over half a perfect crystal's. Glassy ones have 0.15 to 0.4 of it, and some lie between.", "The hybrid's gaps of these glasses can miss those of real films by about 2 eV either way. Silica's is 9.9 eV against a measured 8.9 (Afanas'ev and Stesmans, 2000)."], "quench_ps": 14.1, "partly_crystallised": false, "density_g_cm3": 3.768, "optical_permittivity_zz": 5.602, "gap_ev": {"r2scan": 2.646, "hse06": 3.635, "dielectric_dependent_pbe0": 3.787, "dielectric_dependent_pbe0_with_vibrations": 3.714}, "cations": {"Sc": {"anions_around": 5.875, "median_bond_angstrom": 2.124}, "Ti": {"anions_around": 5.5, "median_bond_angstrom": 1.946}}, "largest_force_left_ev_angstrom": 0.027, "structure_from_learned_potential": {"lattice_angstrom": [[10.851, 0.0, 0.0], [0.0, 10.851, 0.0], [0.0, 0.0, 10.851]], "sites_fractional": [["O", 0.2375, 0.3056, 0.3822], ["Ti", 0.367, 0.2423, 0.7606], ["O", 0.6393, 0.1981, 0.9601], ["O", 0.4796, 0.3618, 0.8093], ["Sc", 0.8518, 0.0497, 0.4604], ["Sc", 0.066, 0.2623, 0.4347], ["Sc", 0.5565, 0.2707, 0.1127], ["Ti", 0.6159, 0.528, 0.5956], ["Ti", 0.1522, 0.0082, 0.6513], ["Ti", 0.5706, 0.8281, 0.4468], ["O", 0.6221, 0.7052, 0.5638], ["O", 0.3108, 0.9032, 0.065], ["O", 0.2562, 0.6724, 0.0873], ["O", 0.5141, 0.4568, 0.4769], ["O", 0.0228, 0.0776, 0.7647], ["O", 0.7324, 0.4842, 0.4533], ["O", 0.2046, 0.1748, 0.156], ["Ti", 0.7121, 0.9867, 0.7004], ["O", 0.022, 0.1092, 0.5416], ["O", 0.7557, 0.2025, 0.4094], ["O", 0.6805, 0.8041, 0.754], ["N", 0.9529, 0.7907, 0.764], ["O", 0.7393, 0.0597, 0.1464], ["Sc", 0.3249, 0.9845, 0.8913], ["O", 0.8137, 0.9115, 0.5934], ["N", 0.7695, 0.9915, 0.8667], ["O", 0.0846, 0.9603, 0.1867], ["O", 0.095, 0.2841, 0.9812], ["O", 0.5647, 0.9585, 0.5902], ["N", 0.9479, 0.3936, 0.3388], ["O", 0.4763, 0.8958, 0.8427], ["O", 0.3006, 0.4534, 0.9494], ["Ti", 0.794, 0.1174, 0.9863], ["Ti", 0.9248, 0.979, 0.207], ["Ti", 0.0313, 0.1757, 0.1058], ["Ti", 0.2946, 0.8713, 0.43], ["O", 0.7371, 0.5791, 0.1635], ["O", 0.5097, 0.1943, 0.655], ["O", 0.6581, 0.3446, 0.2437], ["Ti", 0.5967, 0.9839, 0.2212], ["O", 0.9324, 0.8988, 0.3688], ["Sc", 0.0712, 0.7229, 0.4277], ["Ti", 0.9023, 0.6964, 0.0834], ["O", 0.2563, 0.3356, 0.6916], ["O", 0.2069, 0.6325, 0.7959], ["O", 0.2889, 0.043, 0.4433], ["O", 0.4817, 0.174, 0.4276], ["Ti", 0.677, 0.5706, 0.0125], ["Sc", 0.4985, 0.7675, 0.7016], ["O", 0.8778, 0.6991, 0.4844], ["Ti", 0.448, 0.5131, 0.89], ["Ti", 0.4354, 0.0754, 0.5625], ["Sc", 0.3041, 0.4646, 0.2882], ["N", 0.9499, 0.1412, 0.2818], ["O", 0.5697, 0.8679, 0.1076], ["Ti", 0.9275, 0.3807, 0.95], ["Ti", 0.8183, 0.7394, 0.6618], ["O", 0.3333, 0.1843, 0.9281], ["Sc", 0.6662, 0.3344, 0.8378], ["N", 0.1577, 0.8505, 0.5618], ["N", 0.3091, 0.073, 0.6943], ["Ti", 0.0368, 0.5043, 0.2436], ["Ti", 0.8313, 0.2798, 0.2683], ["O", 0.6537, 0.7149, 0.3402], ["N", 0.214, 0.7934, 0.3073], ["O", 0.9557, 0.6676, 0.2648], ["Ti", 0.182, 0.828, 0.1366], ["Sc", 0.8963, 0.5012, 0.5284], ["O", 0.4096, 0.7928, 0.5346], ["O", 0.6971, 0.9373, 0.3699], ["Sc", 0.6416, 0.8424, 0.9362], ["O", 0.1717, 0.4351, 0.1556], ["O", 0.9773, 0.5363, 0.069], ["Ti", 0.115, 0.7503, 0.7095], ["Sc", 0.6185, 0.5226, 0.3088], ["Ti", 0.9952, 0.9337, 0.8671], ["Sc", 0.13, 0.467, 0.698], ["Sc", 0.6143, 0.2854, 0.499], ["Sc", 0.3382, 0.1705, 0.3004], ["O", 0.5661, 0.4304, 0.9979], ["O", 0.4493, 0.58, 0.2442], ["N", 0.5272, 0.6594, 0.9711], ["O", 0.4637, 0.8884, 0.3275], ["Sc", 0.4321, 0.7279, 0.13], ["O", 0.6693, 0.377, 0.6571], ["N", 0.1621, 0.9027, 0.8112], ["Ti", 0.2557, 0.2963, 0.0468], ["N", 0.8809, 0.2782, 0.0916], ["N", 0.9933, 0.3467, 0.6049], ["O", 0.8603, 0.2544, 0.8421], ["O", 0.7816, 0.7088, 0.965], ["Sc", 0.1524, 0.5729, 0.9719], ["O", 0.8269, 0.8315, 0.1689], ["O", 0.7819, 0.1368, 0.6353], ["O", 0.0675, 0.6107, 0.592], ["O", 0.7957, 0.5751, 0.6726], ["Ti", 0.9335, 0.2057, 0.6837], ["O", 0.1499, 0.5563, 0.3589], ["O", 0.3856, 0.3251, 0.1734], ["Ti", 0.8156, 0.7709, 0.3358], ["O", 0.4983, 0.5819, 0.7301], ["O", 0.0386, 0.7755, 0.0214], ["O", 0.7802, 0.4638, 0.9164], ["O", 0.0369, 0.4693, 0.8515], ["O", 0.4916, 0.1071, 0.1883], ["N", 0.9615, 0.0458, 0.0168]]}, "structure_after_r2scan": {"lattice_angstrom": [[10.788, 0.019, 0.104], [0.019, 10.972, 0.067], [0.104, 0.067, 10.799]], "sites_fractional": [["O", 0.2403, 0.3065, 0.3851], ["Ti", 0.3709, 0.2436, 0.7613], ["O", 0.6441, 0.2045, 0.9647], ["O", 0.4856, 0.3582, 0.8104], ["Sc", 0.8528, 0.0499, 0.4619], ["Sc", 0.0673, 0.2645, 0.4365], ["Sc", 0.56, 0.2744, 0.1168], ["Ti", 0.6203, 0.528, 0.5929], ["Ti", 0.1532, 0.0097, 0.6438], ["Ti", 0.5683, 0.828, 0.4494], ["O", 0.6211, 0.7074, 0.5648], ["O", 0.3084, 0.9064, 0.0638], ["O", 0.2482, 0.6774, 0.0844], ["O", 0.517, 0.4561, 0.4769], ["O", 0.0252, 0.0707, 0.7618], ["O", 0.7354, 0.5027, 0.449], ["O", 0.2035, 0.1763, 0.1621], ["Ti", 0.7077, 0.9848, 0.702], ["O", 0.0237, 0.1089, 0.5394], ["O", 0.7578, 0.204, 0.4179], ["O", 0.6792, 0.8037, 0.7546], ["N", 0.9558, 0.7895, 0.7627], ["O", 0.7399, 0.0532, 0.1462], ["Sc", 0.325, 0.9858, 0.8898], ["O", 0.8141, 0.9113, 0.5939], ["N", 0.7552, 0.99, 0.8701], ["O", 0.0813, 0.9695, 0.1786], ["O", 0.0975, 0.2786, 0.9811], ["O", 0.5626, 0.9581, 0.592], ["N", 0.9481, 0.3936, 0.3418], ["O", 0.4741, 0.8936, 0.8426], ["O", 0.3038, 0.4513, 0.9512], ["Ti", 0.7917, 0.1104, 0.9829], ["Ti", 0.9175, 0.9785, 0.2067], ["Ti", 0.0323, 0.169, 0.1072], ["Ti", 0.2928, 0.8741, 0.4309], ["O", 0.7345, 0.5782, 0.1604], ["O", 0.5115, 0.1919, 0.655], ["O", 0.6574, 0.3454, 0.253], ["Ti", 0.5928, 0.9808, 0.2215], ["O", 0.9307, 0.8982, 0.3652], ["Sc", 0.0704, 0.7207, 0.4242], ["Ti", 0.9013, 0.6988, 0.0822], ["O", 0.2643, 0.3395, 0.6915], ["O", 0.2119, 0.6303, 0.7912], ["O", 0.2825, 0.0443, 0.4517], ["O", 0.4795, 0.1737, 0.4283], ["Ti", 0.6798, 0.5702, 0.008], ["Sc", 0.4964, 0.763, 0.7048], ["O", 0.8793, 0.702, 0.4856], ["Ti", 0.4521, 0.5098, 0.8891], ["Ti", 0.4347, 0.075, 0.5643], ["Sc", 0.3007, 0.4618, 0.2861], ["N", 0.9437, 0.1376, 0.2819], ["O", 0.5616, 0.8649, 0.1104], ["Ti", 0.931, 0.3771, 0.9513], ["Ti", 0.82, 0.7419, 0.6627], ["O", 0.3349, 0.1839, 0.9291], ["Sc", 0.6728, 0.3349, 0.8366], ["N", 0.1563, 0.8497, 0.558], ["N", 0.3062, 0.0757, 0.6959], ["Ti", 0.0338, 0.5042, 0.2403], ["Ti", 0.8327, 0.2813, 0.2721], ["O", 0.6472, 0.718, 0.3373], ["N", 0.2149, 0.7991, 0.3056], ["O", 0.9533, 0.6679, 0.2631], ["Ti", 0.1783, 0.834, 0.1367], ["Sc", 0.8968, 0.502, 0.5317], ["O", 0.4073, 0.7918, 0.5369], ["O", 0.6972, 0.9345, 0.3706], ["Sc", 0.637, 0.8399, 0.9384], ["O", 0.1707, 0.4337, 0.153], ["O", 0.9797, 0.5423, 0.0661], ["Ti", 0.1196, 0.7489, 0.706], ["Sc", 0.6161, 0.5253, 0.3083], ["Ti", 0.0038, 0.9243, 0.8694], ["Sc", 0.1339, 0.4667, 0.6953], ["Sc", 0.6094, 0.2857, 0.4976], ["Sc", 0.3393, 0.1708, 0.3015], ["O", 0.5699, 0.4307, 0.9975], ["O", 0.4445, 0.5789, 0.2432], ["N", 0.5265, 0.6571, 0.9686], ["O", 0.4612, 0.902, 0.3358], ["Sc", 0.4259, 0.7225, 0.1258], ["O", 0.6751, 0.3766, 0.651], ["N", 0.1658, 0.8971, 0.8081], ["Ti", 0.2558, 0.2941, 0.0464], ["N", 0.8857, 0.2832, 0.0973], ["N", 0.9966, 0.3443, 0.6066], ["O", 0.8633, 0.2514, 0.8449], ["O", 0.782, 0.7096, 0.9633], ["Sc", 0.1568, 0.5701, 0.9694], ["O", 0.8233, 0.8303, 0.1695], ["O", 0.7841, 0.132, 0.642], ["O", 0.0674, 0.6105, 0.5913], ["O", 0.7937, 0.5779, 0.6732], ["Ti", 0.9355, 0.2017, 0.6869], ["O", 0.1468, 0.557, 0.354], ["O", 0.3858, 0.3237, 0.1743], ["Ti", 0.8118, 0.7708, 0.3371], ["O", 0.5013, 0.5786, 0.7292], ["O", 0.032, 0.7884, 0.0181], ["O", 0.7856, 0.4625, 0.9136], ["O", 0.0451, 0.4655, 0.8531], ["O", 0.4942, 0.1091, 0.1888], ["N", 0.9592, 0.0488, 0.0101]]}, "run_times": ["r²SCAN and HSE06 on the channel's crystal in our DFT code (8 atoms): 26 s on 16 vCPUs (Intel Xeon).", "melt, quench and vibrations of the glass with PET-MAD, 6 runs (106 atoms): 2,267 to 3,290 s each on 4 vCPUs (AMD EPYC).", "r²SCAN relaxation of the glass in our DFT code, 6 runs (106 atoms): 126 to 557 s each on 16 vCPUs (AMD EPYC, Intel Xeon).", "levels of the glass in our DFT code, once with HSE06 and twice with dielectric-dependent PBE0, 6 runs (106 atoms): 236 to 696 s each on 16 vCPUs (AMD EPYC, Intel Xeon).", "melt and quench of the insulator on the channel with PET-MAD, 10 runs (221 atoms): 490 to 2,471 s each on 16 vCPUs (AMD EPYC, Intel Xeon).", "r²SCAN relaxation of the stack in our DFT code, 10 runs (221 atoms): 109 to 397 s each on 16 vCPUs (AMD EPYC, Intel Xeon)."]}